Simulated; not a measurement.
{"formula": "In2TeSe2", "space_group": "I4_1md", "property": "point defect", "of": {"defect": "Sn on In's site"}, "method": {"name": "HSE06 supercell at one k-point, with the atoms held where r²SCAN+rVV10 left them after a search in PBEsol, and corrected for its size", "program": "VASP 6.6.1, with our DFT code for the band gap and the permittivities, and pydefect 0.10.1 for the correction", "known_error": "Twenty donors' levels were 0.13 eV from measured ones on average, but the eight deeper than 0.1 eV were 0.3 off and the worst 1.2."}, "notes": ["Charges from +1 to −1 were calculated, in a supercell of 50 atoms whose images lie 11.4 Å apart. There, at one mean-value k-point, away from Γ, VASP relaxed twelve defect structures with PBEsol, and then, with r²SCAN+rVV10, the best at each charge that the defect held. A relaxation stops, often at its first step in the second functional, once it is predicted to gain under 4 meV more in the first or 8 meV in the second, and that gain is counted. One that runs out of steps may have up to 50 meV left. The size correction (after Kumagai and Oba) uses a static permittivity of 7.5 to 9.4 by axis.", "Only the nearest neighbours are listed, so longer bonds may be left out.", "The remaining notes are on the crystal's structure and ground state.", "The gap in r²SCAN+rVV10 is typically 20 to 30% too narrow, by our tests.", "With spin–orbit coupling a gap in r²SCAN+rVV10 is usually too narrow, so it needn't be nearer the real one than the gap without."], "structure": {"cell": {"a": 7.698, "c": 11.441}, "sites": [["In", "8b", 0, 0.2301, 0], ["Te", "4a", 0, 0, 0.5944], ["Se", "8b", 0, 0.2458, 0.2265]], "relaxed_in": "r²SCAN+rVV10", "starting_structure": "a calculated one, made by putting other elements into a structure from the Materials Project or the Crystallography Open Database and relaxing it with the learned potential PET-OMat"}, "values": {"host_band_gap_eV": 2.2, "stable_charges": [1, -1], "transition_levels": [{"charges": "+1/-1", "above_valence_band_eV": 1.4, "below_conduction_band_eV": 0.8}]}, "ground_state": {"method": "r²SCAN+rVV10", "program": "our DFT code", "energy_above_hull_meV_per_atom": 9, "magnetic_order": "none"}, "notes_on_the_results": {"notes": ["VASP then ran HSE06 on three of the defect's structures and on the perfect cell, with the atoms held. Those are the states that were stable in r²SCAN or might become so, and the hybrid hasn't tested any other charge. The valence-band top is the perfect cell's highest level, moved by r²SCAN's step from its k-point to the true top, and the gap of 2.2 eV is HSE06's by our DFT code. These values leave out spin–orbit coupling, which narrows the ground state's gap by 0.16 eV.", "As the Fermi level rises through the gap, the defect's charge goes from +1 to −1. (+1/−1) lies 1.40 eV above the valence-band top and 0.80 eV below the conduction-band bottom. It takes more than one electron at once (negative U), and there the charge 0 lies 0.13 eV higher.", "Counting from the valence-band top, the study from r²SCAN+rVV10's energies, in the same gap, has (+1/−1) at 1.31 eV.", "At a charge of +1, it has 3 Se at 2.54 to 2.59 Å and 1 Te at 2.72 Å, where In had 3 Se at 2.59 to 2.65 Å and 1 Te at 2.74 Å. At a charge of −1, it has 3 Se at 2.74 Å, where In had 3 Se at 2.59 to 2.65 Å and 1 Te at 2.74 Å (of which 1 Te is now 3.71 Å away), and lies 0.3 Å off the site, and one Te atom has moved 1.2 Å away from the defect's site."]}, "run_times": {"this_property": ["Our DFT code, r²SCAN single point, 2 runs (10 atoms): 5 s (3×3×3 k-mesh) and 22 s (5×5×5 k-mesh) on 4 vCPUs.", "Our DFT code, r²SCAN single point with band energies (10 atoms, 3×3×3 k-mesh, bands at 42 k-points): 10 s on 16 vCPUs (Intel Xeon).", "Our DFT code, r²SCAN single point with band energies, 2 runs (10 atoms): 6 s (3×3×3 k-mesh, bands at 3 k-points) and 13 s (75 k-points, bands at 4 k-points) on 4 vCPUs.", "Our DFT code, HSE06 single point with band energies (10 atoms, 3×3×3 k-mesh, bands at 1 k-point): 40 s on 16 vCPUs (Intel Xeon).", "Our DFT code, r²SCAN DFPT Γ-point phonons, permittivity and Born charges with their ground state (10 atoms, 75 k-points, further k-points of its own for the field's response): 46 s on 16 vCPUs (AMD EPYC).", "pydefect, finite-size charge corrections, 13 runs: 2 to 3 s each on 4 vCPUs, summing to 29 s.", "Its runs, timed or not, include those on the perfect crystal, and the semilocal search for the defect's structures."]}}